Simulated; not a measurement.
{"formula": "ZnTeO3", "space_group": "P2_1/c", "property": "relaxed structure and formation energy", "method": {"name": "r²SCAN", "program": "our DFT code", "known_error": "On oxides and halides in our tests, it missed measured formation enthalpies by 0.07 eV per atom and volumes by 1% on average. Its competing phases and elements may have used any of our builds. Put on one zero, their energies agreed within 0.13 meV per atom in nine of ten, but about one magnetic run in fifty ended in another state."}, "notes": ["The values with spin–orbit coupling rest on a further run, with no atom moved. All the others leave it out. In our tests on six compounds, our DFT code and VASP differed by 0.01 eV per atom on average in the coupling's effect on the formation energy.", "The hull is built from a list of measured and predicted phases of these elements, in the same method. Most of those were relaxed by a learned potential and then loosely by DFT, which in a few left the potential's cell as it was.", "A label such as O1 counts that element's sites, in the structure's order.", "The formation energy is relative to hcp Zn, trigonal Te and O₂ molecules.", "The gap in r²SCAN is typically 20 to 30% too narrow, by our tests."], "values": {"formation_energy_eV_per_atom": -1.294, "energy_above_hull_meV_per_atom": 33, "cohesive_energy_eV_per_atom": 3.75, "band_gap_eV": 2.92, "gap_is_direct": true, "least_direct_gap_eV": 2.92, "density_g_per_cm3": 5.49, "volume_Å3_per_atom": 14.58, "magnetic_order": "none", "formation_energy_with_spin_orbit_eV_per_atom": -1.283, "band_gap_with_spin_orbit_eV": 2.9, "least_direct_gap_with_spin_orbit_eV": 2.9, "dimensions_of_bonding": 3, "is_polar": false, "nearest_neighbours_Å": {"Te–O": 1.87, "Zn–O": 1.97}, "neighbours": {"Zn": "5 O at 1.97 to 2.09 Å [distorted ZnO₅ square pyramid]", "Te": "3 O (1 at 1.87, 1 at 1.90 and 1 at 1.95 Å) [TeO₃ trigonal pyramid]", "O1": "1 Te at 1.87 Å and 1 Zn at 1.97 Å (Te–O–Zn 121°)", "O2": "1 Te at 1.90 Å and 2 Zn at 2.02 and 2.09 Å", "O3": "1 Te at 1.95 Å and 2 Zn at 2.08 and 2.09 Å"}, "shortest_distances_of_other_pairs_Å": {"Zn–Zn": 2.93}, "lowest_mixture_of_other_formulas": [{"formula": "Zn2Te3O8", "space_group": "C2/c", "share_of_atoms": 0.867, "formation_energy_eV_per_atom": -1.279, "structure_is_from": "the Materials Project"}, {"formula": "ZnO", "space_group": "P6_3mc", "share_of_atoms": 0.133, "formation_energy_eV_per_atom": -1.636, "structure_is_from": "the Materials Project"}], "energy_above_that_mixture_meV_per_atom": 33}, "measured": ["Measured on ZnTeO3 (Pbca): density 5.31 g/cm³ (experimental, not X-ray density).", "Measured on ZnTeO3 (amorphous): formation enthalpy -689.6 kJ/mol.", "Measured on ZnTeO3 (Pbca): formation enthalpy -717.4 kJ/mol (crystalline).", "Measured on ZnTeO3 (Pbca): volume 14.46 Å³/atom (diffraction)."], "structure": {"cell": {"a": 5.342, "b": 9.188, "c": 7.646, "beta": 129.01}, "sites": [["Zn", "4e", 0.1686, 0.0413, 0.3978], ["Te", "4e", 0.3396, 0.7041, 0.6012], ["O", "4e", 0.077, 0.1415, 0.1348], ["O", "4e", 0.2042, 0.6088, 0.1178], ["O", "4e", 0.3821, 0.6335, 0.8595]], "relaxed_in": "r²SCAN", "before_relaxation": {"source": "a calculated one from the Open Quantum Materials Database", "space_group": "P2_1/c", "cell": {"a": 5.185, "b": 9.058, "c": 7.542, "beta": 128.8}, "sites": [["Zn", "4e", 0.1568, 0.0426, 0.3849], ["Te", "4e", 0.3619, 0.7111, 0.6086], ["O", "4e", 0.0856, 0.1537, 0.1274], ["O", "4e", 0.2401, 0.598, 0.1463], ["O", "4e", 0.379, 0.6413, 0.8724]]}}, "notes_on_the_results": {"notes": ["DFT reaches this structure both by itself and after a learned potential has taken the relaxation's first steps. No distortion of lower symmetry was looked for, except any that an order of spins or orbitals brings, so the crystal may be unstable against one.", "Through its 5 O, Zn shares edges with 2 Zn, and corners with 5 Te. Through its 3 O, Te shares corners with 5 Zn.", "Another structure of this formula, a measured one (COD 1528556) in space group Pbca, lies 33 meV per atom below the crystal. That structure has a formation energy of −1.327 eV per atom and 14.4 Å³ per atom, and is listed with 40 atoms in its primitive cell. On its own mesh of k-points, that structure's gap is 4.0 eV in r²SCAN.", "No moments survive from a start with parallel spins.", "The band gap is direct, at Γ."]}, "run_times": {"relaxation_and_ground_state": ["The learned potential PET-MAD, first guess at the structure, which DFT may not use (20 atoms): 13 s on 4 vCPUs (AMD EPYC).", "Our DFT code, r²SCAN single point, 3 runs (20 atoms): from 9 s (24 k-points) to 20 s (36 k-points, spin-polarised) on 4 vCPUs (AMD EPYC), summing to 49 s.", "Our DFT code, r²SCAN single point (20 atoms, 144 k-points): 11 s on 16 vCPUs (AMD EPYC).", "Our DFT code, r²SCAN relaxation, 2 runs (20 atoms): 9 s (24 k-points, 7 steps) and 11 s (36 k-points, 8 steps) on 16 vCPUs (AMD EPYC).", "Our DFT code, r²SCAN single point with band energies (20 atoms, 36 k-points, bands at 94 k-points): 12 s on 16 vCPUs (AMD EPYC).", "Our DFT code, r²SCAN single point with band energies (20 atoms, 36 k-points, bands at 5 k-points): 14 s on 4 vCPUs (AMD EPYC).", "Our DFT code, r²SCAN+SOC single point with band energies (20 atoms, 24 k-points, bands at 12 k-points): 13 s on 16 vCPUs (AMD EPYC).", "Together these used 20 vCPU-minutes."]}}